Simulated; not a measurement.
{"formula": "Ba2Mg4ZnGa3", "space_group": "P-4m2", "property": "orbital make-up of the electronic states", "method": {"name": "r²SCAN, with Löwdin's projections of the states", "program": "our DFT code", "known_error": "In our tests on 61 crystals, our DFT code and VASP agreed within 0.05 eV on a centre and 1 point on a share nine times in ten, but another choice of orbitals often changes a share by 10 to 60% of itself, and typically moves a centre by 0.1 eV, or by 0.3 for an early metal's d and 0.7 for a metal's p."}, "notes": ["Our DFT code projects the states on free atoms' orbitals, made orthogonal by Löwdin's method, and our own script averages over energy, so counts and shares are approximate.", "A shell's centre is the mean energy of the middle 80% of its filled states, over all its element's atoms, and its marks are the means around their 10% and 90% points. Its count includes its share of the bonds, so a formally empty shell has one too.", "In our tests against measurement (in arXiv:1505.05245 and arXiv:2007.11150), r²SCAN put the d states of Zn and Cd 1.6 to 3.2 eV too high.", "Energies are from the Fermi level, and states are counted down to −17 eV. A shell may have gaps between its marks, so its centre is a mean and needn't be a level. Weight in a distant band can pull a mark far out, and the centre too.", "Densities of states are of both spins, and are converged to about 5%, except beside narrow peaks and in dips. Those at the Fermi level are averaged over about 0.1 eV, so beside a steep edge they take in its tail.", "The rest of the states lies in shells that aren't named, such as most elements' outer s, or in no orbital, as between the atoms. Most metals' empty p shells aren't projected on, so their neighbours' counts and shares take in part of that weight.", "The empty d shell of Ba is projected on for the shares, and not for the counts.", "The d shell of Ba is wide enough to take in part of the neighbours' states, so its weight at the Fermi level can be too high.", "These states are calculated without spin–orbit coupling, which would split Ba 5p."], "values": {"filled_shells": {"Ba 5p": {"electrons_per_atom": 6.0, "centre_eV": -13.59, "lower_mark_eV": -13.7, "upper_mark_eV": -13.5}, "Zn 3d": {"electrons_per_atom": 10.0, "centre_eV": -7.37, "lower_mark_eV": -7.4, "upper_mark_eV": -7.3}, "Ga 4s": {"electrons_per_atom": 1.7, "centre_eV": -5.88, "lower_mark_eV": -7.1, "upper_mark_eV": -2.6}, "Ga 4p": {"electrons_per_atom": 3.5, "centre_eV": -1.4, "lower_mark_eV": -3.7, "upper_mark_eV": -0.3}}, "states_at_the_fermi_level_per_eV_per_atom": 0.68, "mean_states_per_eV_per_atom_in_ranges_from_the_fermi_level": {"−1.5 to 0 eV": 0.59, "−0.3 to 0 eV": 0.65, "0 to 0.3 eV": 0.59, "0 to 1.5 eV": 0.36}, "shares_at_the_fermi_level_percent": {"Ga 4p": 43, "Ba 5d": 33, "Ga 4s": 2, "the rest": 22}, "states_at_the_fermi_level_per_eV_per_atom_of_its_element": {"Ba 5d": 1.12, "Zn 3d": 0.005, "Ga 4s": 0.034, "Ga 4p": 0.97}}, "structure": {"cell": {"a": 4.809, "c": 11.322}, "sites": [["Ba", "2g", 0, 0.5, 0.2542], ["Mg", "1a", 0, 0, 0], ["Mg", "1b", 0.5, 0.5, 0], ["Mg", "2g", 0, 0.5, 0.6211], ["Zn", "1c", 0.5, 0.5, 0.5], ["Ga", "1d", 0, 0, 0.5], ["Ga", "2g", 0, 0.5, 0.8667]], "relaxed_in": "r²SCAN", "starting_structure": "a calculated one from the Alexandria database"}, "ground_state": {"method": "r²SCAN", "program": "our DFT code", "energy_above_hull_meV_per_atom": 74, "magnetic_order": "none"}, "notes_on_the_results": {"notes": ["Within 1.5 eV of the Fermi level the density of states, per eV and atom and averaged over about 0.1 eV, is highest (0.84) at −0.60 eV. It stays above half of that from −1.38 to +0.47 eV. Within 1.5 eV of the Fermi level it is lowest (0.070) at +1.25 eV."]}, "run_times": {"this_property": ["Our DFT code, r²SCAN single point with density of states, 2 runs (10 atoms, 256 k-points, 1,176-point k-mesh for the density of states): 40 to 41 s each on 16 vCPUs (AMD EPYC).", "Of these, the runs added for the analysis of the shells (methods run: r²SCAN) used 11 vCPU-minutes.", "Of these, the runs added for the analysis of the Fermi level (methods run: r²SCAN) used 11 vCPU-minutes.", "A calculation may also rest on runs that weren't added for it."]}}